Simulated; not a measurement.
{"formula": "Y3InO", "space_group": "I4/mmm", "property": "magnetic ground state among collinear orders", "method": {"name": "r²SCAN", "program": "dft", "known_error": "On metals with no moment on V to Ni or in an f shell in our tests, it told rightly whether a magnet has a net moment or is an antiferromagnet in 4 of 7, gave moments to 7 of 18 that have no magnetic order, and made weak magnets' moments several times too large. Its competing phases and elements may have used any of our builds. Put on one zero, their energies agreed within 0.13 meV per atom in nine of ten, but about one magnetic run in fifty ended in another state."}, "notes": ["The moments are spins alone, and a site's is that within a sphere whose radius is about 0.4 of its atom's shortest bond.", "A label such as Y1 counts that element's sites, in the structure's order.", "The polarisation is averaged over about 0.1 eV."], "caution": "Some of these results are doubtful; see the notes after them.", "values": {"magnetic_order": "ferromagnetic", "kind_of_order_is_decided_in_this_method": false, "net_moment_μB_per_formula_unit": 0.71, "magnetisation_T": 0.07, "site_moments_μB": {"Y1": 0.29, "Y3": 0.04, "In": -0.04}, "spin_polarisation_at_fermi_level_percent": 42, "list_of_orders": [{"order": "parallel spins", "energy_meV_per_magnetic_atom": 0}, {"order": "parallel spins (0.1 μB on Y)", "energy_meV_per_magnetic_atom": 3.8}, {"order": "spins opposed in all of the Y1–Y1 pairs at 10.99 Å", "energy_meV_per_magnetic_atom": 3.9}, {"order": "no moments", "energy_meV_per_magnetic_atom": 10.1}]}, "structure": {"cell": {"a": 4.609, "c": 21.981}, "sites": [["Y", "4c", 0, 0.5, 0], ["Y", "4d", 0, 0.5, 0.25], ["Y", "4e", 0, 0, 0.1245], ["In", "4e", 0, 0, 0.3847], ["O", "4e", 0, 0, 0.2256]], "relaxed_in": "r²SCAN", "starting_structure": "a calculated one from the Alexandria database"}, "ground_state": {"method": "r²SCAN", "program": "dft", "energy_above_hull_meV_per_atom": 64}, "notes_on_the_results": {"notes": ["By their coarse meshes of k-points, the list's energies can be several meV off.", "Another structure of this formula, one built by analogy with a form of Pr₃InO, in space group Pm-3m, lies 50 meV per atom below the crystal.", "The magnetic order is undecided, since the lowest states are too close to rank with confidence. One of them has opposed spins and no net moment, and the values are for another. DFT often gives a metal weak moments that the real one lacks, so this one's may not be real.", "No state is clearly lower than this one, of those found from 11 collinear starts. The list's distances and energies, per magnetic atom, are from rougher runs with fewer k-points, on the structure relaxed from parallel spins. With the full k-points, and relaxed only where that promised a gain, the best other state lies 2.1 meV per magnetic atom higher. One rougher run, whose opposed spins are slight within the atomic spheres, ended 1.6 meV per magnetic atom below parallel spins, and isn't counted among the other states. The atoms that count as magnetic here are 1/3 of the Y."]}}